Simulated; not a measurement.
{"formula": "C5H5N9", "space_group": "P-1", "property": "orbital make-up of the electronic states", "method": {"name": "r²SCAN+rVV10, with Löwdin's projections of the states", "program": "our DFT code", "known_error": "In our tests on 61 crystals, our DFT code and VASP agreed within 0.05 eV on a centre and 1 point on a share nine times in ten, but another choice of orbitals often changes a share by 10 to 60% of itself, and typically moves a centre by 0.1 eV, or by 0.3 for an early metal's d and 0.7 for a metal's p."}, "notes": ["Our DFT code projects the states on free atoms' orbitals, made orthogonal by Löwdin's method, and our own script averages over energy, so counts and shares are approximate.", "A shell's centre is the mean energy of the middle 80% of its filled states, over all its element's atoms, and its marks are the means around their 10% and 90% points. Its count includes its share of the bonds, so a formally empty shell has one too.", "Energies are from the valence-band top, and states are counted down to −12 eV. A shell may have gaps between its marks, so its centre is a mean and needn't be a level. Weight in a distant band can pull a mark far out, and the centre too.", "The shares of the highest filled and the lowest empty state are means over any states that are degenerate with them. Those within 0.3 eV can differ, since a flatter band nearby can outweigh that state.", "The rest of the states lies in shells that aren't named, such as most elements' outer s, or in no orbital, as between the atoms.", "The remaining notes are on the crystal's structure and ground state.", "In a crystal of molecules, the gap in r²SCAN+rVV10 was typically 35 to 45% narrower than by G₀W₀ in our tests."], "caution": "Some of these results are doubtful; see the notes after them.", "structure": {"cell": {"a": 6.595, "b": 7.497, "c": 9.767, "alpha": 74.92, "beta": 117.09, "gamma": 119.49}, "sites": [["C", "2i", 0.0177, 0.0935, 0.1768], ["C", "2i", 0.0748, 0.7584, 0.8547], ["C", "2i", 0.2781, 0.1597, 0.262], ["C", "2i", 0.392, 0.0147, 0.2992], ["C", "2i", 0.4205, 0.3633, 0.3098], ["H", "2i", 0.0801, 0.2012, 0.8565], ["H", "2i", 0.3306, 0.1314, 0.9361], ["H", "2i", 0.3097, 0.8807, 0.3679], ["H", "2i", 0.3548, 0.9566, 0.1944], ["H", "2i", 0.4044, 0.9128, 0.6374], ["N", "2i", 0.0395, 0.4558, 0.8435], ["N", "2i", 0.0704, 0.2334, 0.519], ["N", "2i", 0.0895, 0.431, 0.2005], ["N", "2i", 0.1429, 0.0943, 0.8753], ["N", "2i", 0.2006, 0.3927, 0.5633], ["N", "2i", 0.2732, 0.5755, 0.9233], ["N", "2i", 0.3033, 0.7617, 0.9333], ["N", "2i", 0.3189, 0.5716, 0.6034], ["N", "2i", 0.3364, 0.5029, 0.2835]], "relaxed_in": "r²SCAN+rVV10", "starting_structure": "a measured one from the Crystallography Open Database"}, "values": {"filled_shells": {"C 2p": {"electrons_per_atom": 2.6, "centre_eV": -5.58, "lower_mark_eV": -10.4, "upper_mark_eV": -1.6}, "H 1s": {"electrons_per_atom": 0.6, "centre_eV": -5.99, "lower_mark_eV": -10.6, "upper_mark_eV": -3.3}, "N 2p": {"electrons_per_atom": 3.1, "centre_eV": -5.14, "lower_mark_eV": -9.8, "upper_mark_eV": -1.2}}, "shares_within_0.3_eV_of_the_valence_band_top_percent": {"N 2p": 60, "C 2p": 35, "H 1s": 4, "the rest": 2}, "shares_within_0.3_eV_of_the_conduction_band_bottom_percent": {"N 2p": 68, "C 2p": 27, "H 1s": 1, "the rest": 5}, "shares_of_the_highest_filled_state_percent": {"N 2p": 58, "C 2p": 36, "H 1s": 4, "the rest": 1}, "shares_of_the_lowest_empty_state_percent": {"N 2p": 68, "C 2p": 28, "H 1s": 1, "the rest": 3}}, "ground_state": {"method": "r²SCAN+rVV10", "program": "our DFT code", "energy_above_hull_meV_per_atom": 358, "magnetic_order": "none"}, "notes_on_the_results": {"notes": ["What a shell has below the lowest energy that is counted, as in the 2s bands of N, O and F, is left out, so its count can be short. That limit may run through a band here, so the marks and centres of C 2p and H 1s may depend on it.", "The remaining notes are on the crystal's structure and ground state.", "The crystal's relaxation moved far from the starting structure.", "Its volume ends 7% smaller and its cell's a ends 15% longer than in the measured structure from which it began. The calculation leaves out thermal and zero-point expansion."]}, "run_times": {"this_property": ["Our DFT code, r²SCAN+rVV10 single point with density of states (38 atoms, 60 k-points, 630-point k-mesh for the density of states): 1.7 min on 16 vCPUs (Intel Xeon)."]}}